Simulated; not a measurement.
{"material": "amorphous Si₈₇K₁₃ oxide", "family": "silicate glasses and oxynitrides", "design": {"base": "Si", "second": "K", "second_percent": 13, "third": null, "third_percent": 0, "fourth": null, "fourth_percent": 0, "nitrogen": 0}, "nominal_atomic_percent": {"K": 4.63, "O": 64.35, "Si": 31.02}, "method": "One cell of this glass, which learned potentials quenched from the melt and DFT then relaxed. One cell's values scatter about the glass's. Springs kept the hot anions from pairing. So fast a quench leaves more disorder than a real glass has, and the composition may really crystallise or unmix. VASP then calculated the cells in r²SCAN+rVV10 at one k-point, without spin. A cell counts as relaxed if no force is over 0.15 eV/Å. A learned potential proposes how the ions follow a strain or a field, and directions in which it slides are pinned. That can leave one cell's modulus a fifth too high. The moduli are Voigt's averages, an upper bound. Neighbours are counted within 1.32 times the cation's usual distance to its three nearest anions, and their means are over the cations. The mean bond length averages each kind of bond's median. The formation energy is from the elements' crystals and molecules, whose runs had their own cutoff and k-meshes, with no correction. The electrons' responses are plain r²SCAN's. The spectrum is of independent electrons on a finer mesh, with the empty bands raised by HSE06's shift. Tauc's line is fitted where α is 30,000 to 200,000 per cm, and no gap is given where it ends well below the cells' lowest transitions. The index is at 633 nm, from ε∞ in a finite field, with that spectrum's dispersion.", "check_against_measurements": {"summary": "Against measurements on dense films and bulk glasses of oxides and oxynitrides, this method's mean error, and its root-mean-square error in a change, were: density 1% low and 5% (45 cases); Young's modulus 18% low and 21% (29 cases); index 1% high and 3% (34 cases); dielectric constant κ 3% low and 37% (76 cases); Tauc gap 13% low and 23% (31 cases, and 1 with no value). Over amorphous materials of all sorts, they were 1% high and 2% for 50 bond lengths, and 1% high and 13% for 53 coordination numbers. No formation energy or thermal conductivity was compared.", "properties": {"density": {"bar": "met", "least_change_taken_as_resolved": "12%"}, "Young's modulus": {"bar": "missed, with an error in a change of 21% (23% among films), against a bar of 11% and 64% for predicting no change", "least_change_taken_as_resolved": "26%"}, "refractive index": {"bar": "missed, with an error in a change of 4.1% among films, against a bar of 3.5% and 19% for predicting no change", "least_change_taken_as_resolved": "7%"}, "dielectric constant κ": {"bar": "missed, with an error in a change of 37% (45% among films), against a bar of 15% and 90% for predicting no change", "least_change_taken_as_resolved": "45%"}, "Tauc gap": {"bar": "missed, with an error in a change of 23%, against a bar of 9% and 39% for predicting no change", "least_change_taken_as_resolved": "26%"}, "mean bond length": {"bar": "missed, with an error in a change of 2.7% among films, against a bar of 2% and 22% for predicting no change", "least_change_taken_as_resolved": "4%"}, "mean coordination number": {"bar": "missed, with an error in a change of 13% (15% among films), against a bar of 10% and 69% for predicting no change", "least_change_taken_as_resolved": "17%"}}}, "atoms_in_the_cell": {"K": 4, "O": 64, "Si": 31}, "density_g_per_cm3": 2.228, "youngs_modulus_gpa": 68.859, "mean_coordination": 4.314, "mean_bond_length_angstrom": 1.837, "formation_energy_ev_per_atom": -2.935, "static_dielectric_constant": 4.344, "refractive_index": 1.459, "tauc_gap_ev": 7.253, "bulk_modulus_gpa": 40.353, "shear_modulus_gpa": 28.323, "electronic_dielectric_constant": 2.106, "hse06_gap_between_levels_at_gamma_ev": 5.47, "failures": [], "structure_from_the_learned_potential": {"cubic_cell_side_angstrom": 11.538, "positions_angstrom": {"K": [[10.497, 1.453, 4.728], [9.171, 2.812, 8.084], [1.795, 2.33, 8.303], [8.459, 4.233, 4.264]], "O": [[10.123, 1.765, 11.407], [3.38, 9.811, 7.946], [1.589, 1.332, 3.968], [7.814, 0.252, 3.849], [4.379, 7.969, 4.533], [3.429, 4.665, 0.182], [8.147, 8.304, 6.697], [4.867, 10.195, 5.759], [7.395, 3.582, 0.685], [2.236, 4.104, 6.211], [6.005, 5.53, 11.308], [11.47, 8.335, 5.813], [4.095, 3.019, 4.696], [6.101, 5.459, 8.026], [4.125, 11.318, 0.884], [7.662, 10.921, 6.191], [10.961, 7.098, 10.361], [10.694, 10.772, 6.682], [0.313, 10.558, 4.356], [8.357, 2.009, 5.821], [8.145, 0.67, 9.896], [4.08, 0.693, 7.444], [0.12, 5.659, 5.688], [7.232, 3.955, 9.551], [2.695, 10.958, 10.358], [0.327, 2.126, 1.838], [4.987, 2.668, 0.958], [10.839, 9.189, 8.767], [9.653, 10.609, 11.288], [0.739, 3.728, 4.023], [6.297, 2.861, 3.151], [4.416, 1.002, 3.143], [8.821, 8.133, 0.056], [2.223, 7.208, 5.801], [2.59, 10.671, 3.013], [4.652, 3.896, 9.683], [4.611, 3.72, 7.203], [8.73, 5.569, 11.078], [6.184, 2.231, 8.225], [7.062, 10.077, 10.987], [1.17, 10.944, 8.318], [2.647, 3.207, 2.228], [11.368, 3.131, 6.523], [6.855, 8.952, 4.563], [4.395, 7.304, 7.145], [5.91, 1.241, 5.275], [6.32, 7.993, 8.684], [9.737, 0.578, 2.12], [5.085, 10.008, 3.028], [7.16, 1.062, 1.437], [4.234, 5.512, 5.229], [9.504, 3.179, 2.293], [9.43, 9.547, 4.761], [0.566, 6.977, 7.941], [10.547, 0.369, 9.157], [8.107, 10.11, 1.816], [8.274, 9.777, 8.769], [6.101, 11.13, 8.614], [2.465, 11.106, 5.706], [4.265, 6.493, 9.682], [8.769, 7.188, 9.037], [2.756, 1.923, 11.485], [1.636, 8.648, 9.663], [4.661, 1.07, 10.048]], "Si": [[5.785, 3.853, 8.483], [10.893, 9.763, 5.398], [7.862, 8.286, 8.285], [3.81, 6.993, 5.683], [3.444, 3.145, 0.823], [7.34, 10.821, 9.568], [1.338, 2.63, 2.992], [9.322, 6.982, 10.552], [5.288, 9.292, 4.466], [4.065, 11.124, 2.479], [0.688, 4.103, 5.638], [8.41, 9.675, 0.293], [3.575, 0.549, 11.109], [5.264, 6.789, 8.396], [0.234, 7.926, 9.209], [4.552, 5.191, 10.641], [9.647, 0.504, 10.524], [1.763, 11.293, 4.255], [0.715, 7.017, 6.317], [5.261, 0.971, 8.547], [5.2, 2.046, 4.083], [6.505, 2.553, 1.536], [7.362, 4.65, 10.997], [10.249, 2.046, 1.536], [7.481, 0.8, 5.364], [3.72, 10.819, 6.697], [11.115, 10.691, 8.243], [2.27, 10.039, 9.109], [8.195, 0.125, 2.313], [8.011, 9.464, 5.56], [3.829, 4.082, 5.879]]}}, "structure_relaxed_by_dft": {"cubic_cell_side_angstrom": 11.519, "positions_angstrom": {"K": [[10.467, 1.45, 4.701], [9.201, 2.798, 8.076], [1.861, 2.369, 8.325], [8.439, 4.308, 4.286]], "O": [[10.07, 1.765, 11.399], [3.36, 9.789, 7.906], [1.572, 1.317, 3.931], [7.801, 0.251, 3.863], [4.336, 7.971, 4.498], [3.449, 4.663, 0.176], [8.157, 8.279, 6.691], [4.856, 10.192, 5.726], [7.392, 3.559, 0.668], [2.235, 4.086, 6.227], [6.016, 5.522, 11.259], [11.416, 8.314, 5.831], [4.074, 3.013, 4.675], [6.119, 5.456, 7.997], [4.129, 11.308, 0.871], [7.624, 10.889, 6.193], [10.95, 7.097, 10.376], [10.657, 10.762, 6.665], [0.312, 10.516, 4.339], [8.353, 1.999, 5.844], [8.091, 0.669, 9.901], [4.063, 0.7, 7.428], [0.132, 5.637, 5.699], [7.241, 3.942, 9.517], [2.707, 10.962, 10.314], [0.302, 2.159, 1.828], [4.99, 2.656, 0.965], [10.816, 9.176, 8.755], [9.607, 10.587, 11.276], [0.754, 3.726, 4.027], [6.296, 2.851, 3.155], [4.41, 0.991, 3.146], [8.786, 8.104, 0.073], [2.208, 7.23, 5.833], [2.601, 10.633, 3.001], [4.654, 3.891, 9.642], [4.638, 3.725, 7.161], [8.739, 5.54, 11.066], [6.192, 2.224, 8.183], [7.024, 10.036, 10.969], [1.154, 10.936, 8.306], [2.645, 3.202, 2.218], [11.36, 3.089, 6.519], [6.834, 8.898, 4.573], [4.44, 7.313, 7.095], [5.897, 1.245, 5.284], [6.326, 7.99, 8.682], [9.73, 0.556, 2.129], [5.11, 9.991, 3.002], [7.151, 1.042, 1.438], [4.176, 5.512, 5.199], [9.426, 3.138, 2.321], [9.4, 9.537, 4.738], [0.55, 6.948, 7.956], [10.492, 0.368, 9.143], [8.078, 10.079, 1.832], [8.269, 9.772, 8.762], [6.073, 11.095, 8.585], [2.449, 11.097, 5.685], [4.26, 6.482, 9.633], [8.772, 7.178, 9.033], [2.759, 1.932, 11.451], [1.636, 8.643, 9.653], [4.683, 1.088, 10.028]], "Si": [[5.8, 3.846, 8.449], [10.862, 9.743, 5.386], [7.868, 8.276, 8.28], [3.787, 7.0, 5.663], [3.453, 3.147, 0.819], [7.303, 10.794, 9.556], [1.331, 2.633, 2.978], [9.314, 6.964, 10.553], [5.275, 9.274, 4.445], [4.073, 11.099, 2.463], [0.693, 4.08, 5.645], [8.37, 9.646, 0.306], [3.587, 0.561, 11.077], [5.276, 6.788, 8.363], [0.232, 7.921, 9.215], [4.557, 5.188, 10.604], [9.599, 0.502, 10.515], [1.756, 11.262, 4.228], [0.699, 7.005, 6.333], [5.261, 0.973, 8.518], [5.191, 2.04, 4.081], [6.512, 2.542, 1.541], [7.37, 4.628, 10.969], [10.207, 2.038, 1.543], [7.466, 0.799, 5.379], [3.707, 10.81, 6.67], [11.078, 10.681, 8.227], [2.266, 10.031, 9.082], [8.182, 0.114, 2.327], [7.992, 9.441, 5.555], [3.817, 4.076, 5.859]]}}, "run_times": ["melt and quench on the learned potential PET-MAD-S 1.6 (with VASP's single points, to correct its pressure), 6 runs (99 to 102 atoms): 6,713 to 7,919 s each on 4 vCPUs (AMD EPYC).", "r²SCAN+rVV10 relaxation in VASP, 6 runs (99 to 102 atoms): 317 to 1,344 s each on 16 vCPUs (AMD EPYC, Intel Xeon).", "r²SCAN response to a field in VASP, 4 runs (99 to 102 atoms): 854 to 1,623 s each on 16 vCPUs (AMD EPYC, Intel Xeon).", "r²SCAN response to a field in VASP (again, by damped steps, as the Born charges had missed their sum rule), 4 runs (99 to 102 atoms): 1,215 to 3,029 s each on 16 vCPUs (AMD EPYC, Intel Xeon).", "r²SCAN+rVV10 force constants in VASP, 4 runs (99 to 102 atoms): 513 to 680 s each on 16 vCPUs (AMD EPYC).", "r²SCAN+rVV10 elastic constants in VASP, 6 runs (99 to 102 atoms): 874 to 1,352 s each on 16 vCPUs (AMD EPYC, Intel Xeon).", "HSE06 levels in VASP, 4 runs (99 to 102 atoms): 148 to 213 s each on 16 vCPUs (AMD EPYC).", "r²SCAN optical spectrum in VASP, 4 runs (99 to 102 atoms): 396 to 865 s each on 16 vCPUs (AMD EPYC)."]}